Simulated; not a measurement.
{"formula": "RbLiTiO3", "space_group": "Cmcm", "property": "electric field gradients and quadrupole couplings", "method": {"name": "r²SCAN", "program": "dft", "known_error": "In our tests on 74 crystals, 83 quadrupole couplings of various elements lay typically 10% from the measured ones, and within 25% four times in five, though small ones can be far off."}, "notes": ["The gradients are for atoms at rest. Vzz is the tensor's principal value of largest size. A coupling is the size of eQVzz/h, for the isotope's tabulated quadrupole moment Q (Stone, IAEA, INDC(NDS)-0833, 2021). A site's number counts its element's sites in the structure's order.", "The remaining notes are on the crystal's structure and ground state.", "In a wide-gap oxide of Ti, V, Nb, Ta, Mo or W, the gap in r²SCAN is typically 0 to 15% below the measured edge of absorption, by our tests."], "caution": "Some of these results are doubtful; see the notes after them.", "structure": {"cell": {"a": 5.619, "b": 10.271, "c": 5.485}, "sites": [["Rb", "4c", 0, 0.2305, 0.25], ["Li", "4c", 0, 0.9299, 0.25], ["Ti", "4c", 0, 0.5552, 0.25], ["O", "4c", 0, 0.7254, 0.25], ["O", "8e", 0.2717, 0, 0]], "relaxed_in": "r²SCAN", "starting_structure": "a calculated one, made by putting other elements into a structure from the Materials Project or the Crystallography Open Database and relaxing it with the learned potential PET-OMat"}, "values": {"sites": {"Rb": {"Vzz_1e21_V_per_m2": 8.75, "asymmetry": 0.07, "isotope": "87Rb", "quadrupole_coupling_size_MHz": 28.2, "highest_NQR_line_MHz": 14.1}, "Li": {"Vzz_1e21_V_per_m2": 0.053, "asymmetry": 0.85, "isotope": "7Li", "quadrupole_coupling_size_MHz": 0.051, "highest_NQR_line_MHz": 0.028}, "Ti": {"Vzz_1e21_V_per_m2": 2.0, "asymmetry": 0.62, "Vzz_axis": "along b (towards a neighbouring O)", "isotope": "49Ti", "quadrupole_coupling_size_MHz": 11.9, "highest_NQR_line_MHz": 2.45}, "O1": {"Vzz_1e21_V_per_m2": 1.02, "asymmetry": 0.23, "isotope": "17O", "quadrupole_coupling_size_MHz": 0.629, "highest_NQR_line_MHz": 0.187}, "O2": {"Vzz_1e21_V_per_m2": -0.75, "asymmetry": 0.49, "isotope": "17O", "quadrupole_coupling_size_MHz": 0.462, "highest_NQR_line_MHz": 0.133}}}, "ground_state": {"method": "r²SCAN", "program": "dft", "energy_above_hull_meV_per_atom": 25, "magnetic_order": "none"}, "notes_on_the_results": {"notes": ["Where the asymmetry is near 1, Vzz's sign and axis say little.", "The remaining notes are on the crystal's structure and ground state.", "The crystal's relaxation began in space group C2/c with 12 atoms in the primitive cell, and ended within 0.03 Å of the higher symmetry of space group Cmcm."]}, "run_times": {"this_property": ["r²SCAN single point with electric field gradients (12 atoms, 256 k-points): 32 s on 4 vCPUs (Intel Xeon)."]}}